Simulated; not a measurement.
{"formula": "C3H5NO2SZn", "space_group": "P2_12_12_1", "property": "vacancy", "of": {"defect": "H vacancy", "site": ["H", "4a", 0.162, 0.8231, 0.9396], "charge": 0}, "method": {"name": "r²SCAN+rVV10 supercell, relaxed in a fixed cell", "program": "dft", "known_error": "In 25 pure metals the vacancy's energy was 0.3 eV from the measured one on average and up to 1.1 eV off, and five vacancies other than O's in compounds with a gap were 0.2 to 1.1 eV too low; no alloy or metallic compound was checked, and of magnetic compounds only two oxides, whose O vacancies were 0.3 and 0.9 eV too high."}, "notes": ["It is in a supercell of 104 atoms that repeats every 10.6 Å.", "In the compound the chemical potential of H is at most its element's, and wherever it is lower, the vacancy costs less by as much.", "Only the neutral defect was calculated, though in a crystal with a gap a charged one may cost less.", "An element's sites are numbered in the order in which the structure lists them.", "The remaining notes are on the crystal's structure and ground state.", "The gap in r²SCAN+rVV10 is typically 20 to 30% too narrow, by our tests."], "structure": {"cell": {"a": 5.931, "b": 8.739, "c": 9.35}, "sites": [["N", "4a", 0.1788, 0.2069, 0.24], ["H", "4a", 0.0204, 0.2256, 0.2774], ["H", "4a", 0.1342, 0.3672, 0.7242], ["H", "4a", 0.1936, 0.1933, 0.6341], ["H", "4a", 0.162, 0.8231, 0.9396], ["H", "4a", 0.1891, 0.0916, 0.2251], ["Zn", "4a", 0.2295, 0.3221, 0.0505], ["C", "4a", 0.0815, 0.2487, 0.7105], ["C", "4a", 0.1582, 0.7439, 0.8486], ["C", "4a", 0.2277, 0.5861, 0.9028], ["O", "4a", 0.0966, 0.5228, 0.9941], ["O", "4a", 0.094, 0.4706, 0.358], ["S", "4a", 0.1083, 0.1454, 0.88]], "relaxed_in": "r²SCAN+rVV10", "starting_structure": "a measured one from the Crystallography Open Database"}, "values": {"formation_energy_with_its_atom_put_in_its_element_eV": 1.63, "the_same_with_no_atom_moved_eV": 2.02, "element_as": "H₂ molecules", "change_of_net_moment_muB": 1.0}, "ground_state": {"method": "r²SCAN+rVV10", "program": "dft", "energy_above_hull_meV_per_atom": 161, "magnetic_order": "none"}, "notes_on_the_results": {"notes": ["Of the sites that DFT relaxed, the cheapest is H4.", "Relaxing moves the nearest atom, C, by 0.29 Å outwards.", "The crystal's gap in r²SCAN+rVV10 is 4.61 eV, and the vacancy leaves 1.0 electrons in it, about 0.7 eV above the valence band, and 1.0 empty states in it, about 2.5 eV above the valence band.", "A learned potential (PET-OMat) gave DFT its first guesses, and found no other low minimum by pushing the atoms around this vacancy. From the undistorted crystal, DFT reached the same energy. Also relaxed: H3, 0.23 eV higher (its largest move is H's 0.65 Å and its highest filled level lies about 1.1 eV above the valence band); H2, 0.23 eV higher (its largest move is H's 1.25 Å and its highest filled level lies about 1.1 eV above the valence band); H1, 0.70 eV higher (its largest move is H's 0.91 Å); H5, 0.70 eV higher."]}, "run_times": {"this_property": ["The learned potential PET-OMat, relaxations of a supercell with a vacancy (103 atoms, 5 defect positions): 6.8 min on 16 vCPUs (Intel Xeon).", "r²SCAN+rVV10 relaxation in a fixed cell, 25 runs (9 k-points): from 27 s (104 atoms, 6 steps) to 78 s (103 atoms, 8 steps) on 16 vCPUs, summing to 19 min.", "r²SCAN+rVV10 single point, 32 runs: from 15 s (52 atoms, 54 k-points) to 74 s (103 atoms, 3×3×3 k-mesh, spin-polarised) on 16 vCPUs, summing to 17 min.", "r²SCAN+rVV10 single point (52 atoms, 18 k-points): 22 s on 4 vCPUs (AMD EPYC).", "Together these used 11 vCPU-hours.", "Its runs, timed or not, include those on the perfect crystal, but not any shared ones behind its element's energy."]}}